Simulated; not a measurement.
{"material": "amorphous Al₂Hf₂O₇ on SiGe", "family": "amorphous insulators on silicon, germanium and other cubic channels", "design": {"channel": "SiGe", "host": "Al", "guest": "Hf", "share": 0.5, "nitrogen": 0}, "what": "one periodic stack of amorphous Al₂Hf₂O₇ and SiGe(001), with two interfaces", "formula": "Al24Hf24Ge44O100Si44", "method": "A stack is periodic, with two abrupt interfaces on SiGe(001), and has no native oxide, interlayer, hydrogen or fixed charge. The insulator has just enough extra anions to take the electrons of the faces' cut bonds. The channel is an unstrained, ordered cell of eight atoms, and not a random alloy. The insulator was melted and quenched between the faces by the learned potential PET-MAD, with every mass set to 25 u, under restraints that keep the channel whole, its back bonds free of anions, the anions apart and the film unpolarised. Then r²SCAN relaxed it for up to about eight steps at one k-point, with the channel's inner planes held, and lined up the two sides by the potentials at their atoms. The insulator's edges are medians over 6 cells of the glass alone, which PET-MAD quenched and r²SCAN relaxed. They are from PBE0 with 1/ε∞ of exact exchange, in one snapshot of PET-MAD's zero-point and 300 K vibrations. The channel's edges are HSE06's at r²SCAN's lattice, with the valence edge raised as spin–orbit coupling raises r²SCAN's. The code is our DFT code, but for the channel's lattice and spin–orbit shift and the glass's ε∞, which are VASP's.", "check_against_measurements": {"summary": "This method failed its check, against internal photoemission from one group on 12 channels and photoemission from seven groups on silicon. Between channels, a change in the insulator's conduction edge over the channel's valence edge was 0.68 eV off (root mean square), where 0.5 was allowed and predicting no change gives 0.70. A change of insulator was 0.69 eV off for electrons, against 0.64, and 0.87 for holes, against 0.92. Without silica, both were about twice as far off as predicting no change. Against internal photoemission, the conduction edges of insulators other than silica lay 0.5 eV too low on silicon, on average, and 0.5 eV too high on germanium. Barriers for holes were 0.7 eV too high on average, and Al₂O₃'s and HfO₂'s on silicon 0.9 to 2.3 eV too high. Nine of the alloy channels weren't compared, SiGe among them. The channel's gap, which the barrier for electrons subtracts, is unchecked, as are the density, the permittivity and the bonds.", "properties": {}}, "caveats": ["The potential feels no long-range field, and it sets where the ions near the interface end up, and so the interface's dipole. Melting eight pairs again in r²SCAN moved their mean barriers by up to 0.7 eV, and the standard errors leave that out.", "A stack has a gap if r²SCAN gives it over 0.3 eV at its one k-point. The others are averaged in, and the mean is unsound if they are the majority.", "By our own rule, a cell is partly crystallised if its cations' strongest Bragg peak is over half a perfect crystal's. Glassy ones have 0.15 to 0.4 of it, and some lie between.", "The hybrid's gaps of these glasses can miss those of real films by about 2 eV either way. Silica's is 9.9 eV against a measured 8.9 (Afanas'ev and Stesmans, 2000)."], "this_stack": {"electron_barrier_ev": 2.569, "hole_barrier_ev": 3.193, "r2scan_gap_at_one_k_point_ev": 0.187}, "mean_of_all_stacks": {"electron_barrier_ev": 2.212, "hole_barrier_ev": 3.549, "percent_with_a_gap": 90.0}, "partly_crystallised": false, "strongest_bragg_peak_of_the_cations": 0.263, "mean_atom_of_the_channel_faces": {"bonds_to_insulator_anions": 2.0, "bonds_to_insulator_cations": 0.0, "bonds_along_the_face": 0.0, "share_with_under_four_bonds": 0.062}, "largest_force_left_ev_angstrom": 0.152, "quench_ps": 13.8, "structure_from_learned_potential": {"lattice_angstrom": [[11.106, 0.0, 0.0], [0.0, 11.106, 0.0], [0.0, 0.0, 31.258]], "sites_fractional": [["Si", 0.0125, 0.039, 0.4535], ["Ge", 0.2394, 0.227, 0.4395], ["Si", 0.9845, 0.4513, 0.439], ["Ge", 0.2431, 0.7627, 0.4507], ["Si", 0.4757, 0.9538, 0.4557], ["Ge", 0.7587, 0.2778, 0.432], ["Si", 0.5218, 0.5558, 0.4624], ["Ge", 0.7738, 0.6993, 0.4531], ["Si", 0.1246, 0.3619, 0.3949], ["Ge", 0.3935, 0.1063, 0.4037], ["Si", 0.1147, 0.8884, 0.4062], ["Ge", 0.3858, 0.6258, 0.406], ["Si", 0.6114, 0.3928, 0.3954], ["Ge", 0.8839, 0.1258, 0.3993], ["Si", 0.6265, 0.8572, 0.4104], ["Ge", 0.8962, 0.6096, 0.3969], ["Si", 0.0014, 0.2436, 0.3522], ["Ge", 0.2462, 0.0001, 0.3578], ["Si", 0.0081, 0.7555, 0.3573], ["Ge", 0.2524, 0.5034, 0.3579], ["Si", 0.5041, 0.2478, 0.3563], ["Ge", 0.7439, 0.9938, 0.3605], ["Si", 0.5052, 0.7501, 0.3585], ["Ge", 0.7482, 0.5038, 0.3531], ["Si", 0.1223, 0.125, 0.3109], ["Ge", 0.3778, 0.375, 0.3109], ["Si", 0.1223, 0.625, 0.3109], ["Ge", 0.3778, 0.875, 0.3109], ["Si", 0.6223, 0.125, 0.3109], ["Ge", 0.8778, 0.375, 0.3109], ["Si", 0.6223, 0.625, 0.3109], ["Ge", 0.8778, 0.875, 0.3109], ["Si", 0.0027, 0.0, 0.2665], ["Ge", 0.2472, 0.25, 0.2665], ["Si", 0.0027, 0.5, 0.2665], ["Ge", 0.2472, 0.75, 0.2665], ["Si", 0.5027, 0.0, 0.2665], ["Ge", 0.7472, 0.25, 0.2665], ["Si", 0.5027, 0.5, 0.2665], ["Ge", 0.7472, 0.75, 0.2665], ["Si", 0.1223, 0.375, 0.2221], ["Ge", 0.3778, 0.125, 0.2221], ["Si", 0.1223, 0.875, 0.2221], ["Ge", 0.3778, 0.625, 0.2221], ["Si", 0.6223, 0.375, 0.2221], ["Ge", 0.8778, 0.125, 0.2221], ["Si", 0.6223, 0.875, 0.2221], ["Ge", 0.8778, 0.625, 0.2221], ["Si", 0.0027, 0.25, 0.1777], ["Ge", 0.2472, 0.0, 0.1777], ["Si", 0.0027, 0.75, 0.1777], ["Ge", 0.2472, 0.5, 0.1777], ["Si", 0.5027, 0.25, 0.1777], ["Ge", 0.7472, 0.0, 0.1777], ["Si", 0.5027, 0.75, 0.1777], ["Ge", 0.7472, 0.5, 0.1777], ["Si", 0.1223, 0.125, 0.1332], ["Ge", 0.3778, 0.375, 0.1332], ["Si", 0.1223, 0.625, 0.1332], ["Ge", 0.3778, 0.875, 0.1332], ["Si", 0.6223, 0.125, 0.1332], ["Ge", 0.8778, 0.375, 0.1332], ["Si", 0.6223, 0.625, 0.1332], ["Ge", 0.8778, 0.875, 0.1332], ["Si", 0.0059, 0.0021, 0.0874], ["Ge", 0.2465, 0.2482, 0.0851], ["Si", 0.0017, 0.5003, 0.0888], ["Ge", 0.2453, 0.7532, 0.0905], ["Si", 0.5006, 0.0066, 0.0888], ["Ge", 0.7494, 0.2507, 0.0899], ["Si", 0.5059, 0.4986, 0.0894], ["Ge", 0.7519, 0.7458, 0.0878], ["Si", 0.113, 0.3758, 0.0424], ["Ge", 0.3911, 0.1363, 0.0393], ["Si", 0.1312, 0.8793, 0.0433], ["Ge", 0.379, 0.628, 0.0501], ["Si", 0.6389, 0.3866, 0.0458], ["Ge", 0.8838, 0.1343, 0.0454], ["Si", 0.625, 0.8794, 0.0483], ["Ge", 0.8815, 0.6201, 0.0417], ["Si", 0.9783, 0.2676, 0.9944], ["Ge", 0.2857, 0.9798, 0.9962], ["Si", 0.0315, 0.7312, 0.0016], ["Ge", 0.2392, 0.5198, 0.0048], ["Si", 0.5497, 0.2466, 0.999], ["Ge", 0.7419, 0.0164, 0.0041], ["Si", 0.4886, 0.7664, 0.0083], ["Ge", 0.7504, 0.5031, 0.9895], ["O", 0.5352, 0.3184, 0.9555], ["O", 0.1474, 0.8477, 0.7856], ["Al", 0.489, 0.484, 0.6589], ["Hf", 0.4329, 0.2686, 0.5983], ["Al", 0.2388, 0.1483, 0.6984], ["O", 0.5276, 0.0098, 0.5003], ["O", 0.029, 0.2099, 0.5504], ["Al", 0.74, 0.1167, 0.6902], ["O", 0.5725, 0.6976, 0.7321], ["Al", 0.9848, 0.598, 0.6863], ["O", 0.8008, 0.9843, 0.9541], ["O", 0.5217, 0.845, 0.5757], ["O", 0.9637, 0.0088, 0.5925], ["Hf", 0.3603, 0.8809, 0.5505], ["O", 0.1401, 0.4054, 0.6165], ["O", 0.0161, 0.9879, 0.9012], ["O", 0.5235, 0.8689, 0.6655], ["O", 0.8344, 0.7893, 0.8905], ["Al", 0.2548, 0.9165, 0.7517], ["O", 0.7377, 0.7839, 0.6847], ["Al", 0.3447, 0.4914, 0.9074], ["O", 0.6335, 0.1297, 0.9912], ["Al", 0.6011, 0.0073, 0.8826], ["O", 0.2679, 0.1951, 0.5801], ["Al", 0.1202, 0.1019, 0.9221], ["O", 0.1334, 0.6339, 0.9876], ["O", 0.576, 0.8887, 0.9162], ["O", 0.5986, 0.7485, 0.8431], ["O", 0.927, 0.2923, 0.6403], ["O", 0.6236, 0.4721, 0.6912], ["Hf", 0.1547, 0.0347, 0.6046], ["Hf", 0.3427, 0.64, 0.7487], ["O", 0.3873, 0.1683, 0.8091], ["O", 0.601, 0.4266, 0.8081], ["O", 0.0496, 0.7329, 0.8548], ["O", 0.2032, 0.0068, 0.5412], ["O", 0.9395, 0.0153, 0.4973], ["O", 0.5794, 0.3753, 0.6208], ["Al", 0.0837, 0.1592, 0.7751], ["O", 0.8745, 0.3701, 0.458], ["Al", 0.0378, 0.625, 0.5088], ["O", 0.839, 0.5403, 0.6669], ["O", 0.9194, 0.5129, 0.8968], ["O", 0.1017, 0.889, 0.6371], ["Hf", 0.6781, 0.3196, 0.7677], ["O", 0.2106, 0.4648, 0.88], ["O", 0.2809, 0.2697, 0.4959], ["Al", 0.6715, 0.0768, 0.6028], ["O", 0.8326, 0.7439, 0.6058], ["O", 0.1739, 0.6215, 0.76], ["Hf", 0.9016, 0.8872, 0.6433], ["O", 0.8868, 0.0501, 0.6819], ["O", 0.3611, 0.8717, 0.4773], ["O", 0.1391, 0.6196, 0.6624], ["Hf", 0.6319, 0.7761, 0.6202], ["Al", 0.9126, 0.6527, 0.873], ["O", 0.9992, 0.0933, 0.8175], ["O", 0.1987, 0.1982, 0.8844], ["O", 0.1232, 0.1419, 0.6594], ["O", 0.7634, 0.2663, 0.7096], ["O", 0.8735, 0.6724, 0.5043], ["Hf", 0.5716, 0.7109, 0.9122], ["O", 0.2383, 0.9693, 0.8522], ["O", 0.0469, 0.4484, 0.7032], ["O", 0.4876, 0.4151, 0.4698], ["O", 0.4155, 0.6998, 0.8035], ["O", 0.6374, 0.8866, 0.7777], ["Al", 0.144, 0.7751, 0.6731], ["O", 0.1261, 0.1318, 0.4696], ["O", 0.0661, 0.5012, 0.4772], ["Al", 0.6133, 0.8542, 0.7156], ["O", 0.5174, 0.1447, 0.8929], ["O", 0.3655, 0.0754, 0.6835], ["Hf", 0.3458, 0.1008, 0.8655], ["Hf", 0.5338, 0.071, 0.7748], ["O", 0.7265, 0.9413, 0.622], ["Al", 0.4989, 0.8346, 0.8074], ["Al", 0.9014, 0.8951, 0.9269], ["Hf", 0.0279, 0.6911, 0.7894], ["O", 0.1702, 0.2803, 0.799], ["O", 0.5128, 0.096, 0.6102], ["O", 0.0542, 0.1843, 0.9631], ["Al", 0.9096, 0.0844, 0.5464], ["O", 0.9828, 0.7663, 0.6839], ["O", 0.3673, 0.537, 0.6965], ["Hf", 0.7256, 0.6078, 0.7156], ["O", 0.0271, 0.486, 0.8093], ["Al", 0.62, 0.1352, 0.5141], ["Hf", 0.3483, 0.3152, 0.7713], ["Hf", 0.9486, 0.4175, 0.7576], ["Hf", 0.8216, 0.6083, 0.5654], ["O", 0.8542, 0.2954, 0.7974], ["Al", 0.187, 0.1663, 0.5284], ["O", 0.6956, 0.1934, 0.4728], ["O", 0.4095, 0.9265, 0.7662], ["O", 0.2578, 0.2992, 0.7159], ["O", 0.5071, 0.623, 0.6292], ["O", 0.5008, 0.9782, 0.8378], ["Hf", 0.5192, 0.5548, 0.8388], ["O", 0.8791, 0.3525, 0.9682], ["O", 0.4037, 0.431, 0.5578], ["O", 0.9547, 0.2749, 0.8804], ["O", 0.6672, 0.5789, 0.4619], ["O", 0.4161, 0.632, 0.8941], ["O", 0.8443, 0.6628, 0.8213], ["Hf", 0.9969, 0.3715, 0.5859], ["O", 0.6446, 0.5657, 0.8862], ["O", 0.5687, 0.6835, 0.9764], ["Al", 0.978, 0.1874, 0.6795], ["O", 0.975, 0.7982, 0.9616], ["O", 0.0052, 0.2319, 0.7336], ["Hf", 0.4587, 0.6066, 0.5647], ["O", 0.7152, 0.1832, 0.6395], ["O", 0.6735, 0.1596, 0.8031], ["O", 0.6468, 0.6396, 0.5668], ["O", 0.3893, 0.8564, 0.987], ["O", 0.1897, 0.0665, 0.7457], ["O", 0.1477, 0.7305, 0.495], ["O", 0.6321, 0.029, 0.7171], ["O", 0.9246, 0.8665, 0.7995], ["O", 0.7272, 0.291, 0.889], ["Hf", 0.8334, 0.1721, 0.8427], ["O", 0.8179, 0.4349, 0.5885], ["Hf", 0.7447, 0.3705, 0.6484], ["Al", 0.8557, 0.3755, 0.9097], ["O", 0.5109, 0.2457, 0.7483], ["O", 0.3175, 0.9462, 0.61], ["Hf", 0.2121, 0.4495, 0.6719], ["O", 0.7519, 0.0062, 0.8599], ["O", 0.3683, 0.3747, 0.6444], ["O", 0.5112, 0.2336, 0.5367], ["O", 0.2494, 0.0289, 0.9439], ["O", 0.3188, 0.7189, 0.5642], ["Al", 0.4358, 0.9886, 0.6455], ["Al", 0.4194, 0.3421, 0.511], ["O", 0.2595, 0.8077, 0.71], ["O", 0.9275, 0.6166, 0.7407], ["O", 0.4706, 0.6341, 0.5018], ["O", 0.0028, 0.55, 0.5585], ["Al", 0.5661, 0.2996, 0.9008], ["O", 0.375, 0.4818, 0.7855], ["O", 0.317, 0.4679, 0.961], ["Hf", 0.0698, 0.9195, 0.8397], ["Hf", 0.1005, 0.3633, 0.8527], ["Hf", 0.7672, 0.828, 0.8264], ["O", 0.7761, 0.4712, 0.7548], ["O", 0.457, 0.4028, 0.8789], ["O", 0.742, 0.1036, 0.5523]]}, "structure_after_r2scan": {"lattice_angstrom": [[11.106, 0.0, 0.0], [0.0, 11.106, 0.0], [0.0, 0.0, 31.258]], "sites_fractional": [["Si", 0.0047, 0.0378, 0.4521], ["Ge", 0.2324, 0.2264, 0.4393], ["Si", 0.9833, 0.4528, 0.438], ["Ge", 0.2327, 0.7656, 0.449], ["Si", 0.4684, 0.9536, 0.4551], ["Ge", 0.7609, 0.2764, 0.4343], ["Si", 0.5045, 0.5538, 0.4605], ["Ge", 0.7584, 0.6939, 0.4516], ["Si", 0.1219, 0.3611, 0.3945], ["Ge", 0.3864, 0.1058, 0.4043], ["Si", 0.1079, 0.8896, 0.4044], ["Ge", 0.3735, 0.6277, 0.4046], ["Si", 0.6229, 0.3775, 0.3919], ["Ge", 0.8782, 0.124, 0.398], ["Si", 0.62, 0.8571, 0.4107], ["Ge", 0.8912, 0.6123, 0.3976], ["Si", 0.9992, 0.2424, 0.3522], ["Ge", 0.2435, 0.9992, 0.3571], ["Si", 0.0043, 0.7537, 0.3567], ["Ge", 0.249, 0.5009, 0.3569], ["Si", 0.4975, 0.2436, 0.3563], ["Ge", 0.7394, 0.9908, 0.3598], ["Si", 0.5018, 0.7479, 0.3586], ["Ge", 0.7481, 0.5051, 0.3532], ["Si", 0.1223, 0.125, 0.3109], ["Ge", 0.3778, 0.375, 0.3109], ["Si", 0.1223, 0.625, 0.3109], ["Ge", 0.3778, 0.875, 0.3109], ["Si", 0.6223, 0.125, 0.3109], ["Ge", 0.8778, 0.375, 0.3109], ["Si", 0.6223, 0.625, 0.3109], ["Ge", 0.8778, 0.875, 0.3109], ["Si", 0.0027, 0.0, 0.2665], ["Ge", 0.2472, 0.25, 0.2665], ["Si", 0.0027, 0.5, 0.2665], ["Ge", 0.2472, 0.75, 0.2665], ["Si", 0.5027, 0.0, 0.2665], ["Ge", 0.7472, 0.25, 0.2665], ["Si", 0.5027, 0.5, 0.2665], ["Ge", 0.7472, 0.75, 0.2665], ["Si", 0.1223, 0.375, 0.2221], ["Ge", 0.3778, 0.125, 0.2221], ["Si", 0.1223, 0.875, 0.2221], ["Ge", 0.3778, 0.625, 0.2221], ["Si", 0.6223, 0.375, 0.2221], ["Ge", 0.8778, 0.125, 0.2221], ["Si", 0.6223, 0.875, 0.2221], ["Ge", 0.8778, 0.625, 0.2221], ["Si", 0.0027, 0.25, 0.1777], ["Ge", 0.2472, 0.0, 0.1777], ["Si", 0.0027, 0.75, 0.1777], ["Ge", 0.2472, 0.5, 0.1777], ["Si", 0.5027, 0.25, 0.1777], ["Ge", 0.7472, 0.0, 0.1777], ["Si", 0.5027, 0.75, 0.1777], ["Ge", 0.7472, 0.5, 0.1777], ["Si", 0.1223, 0.125, 0.1332], ["Ge", 0.3778, 0.375, 0.1332], ["Si", 0.1223, 0.625, 0.1332], ["Ge", 0.3778, 0.875, 0.1332], ["Si", 0.6223, 0.125, 0.1332], ["Ge", 0.8778, 0.375, 0.1332], ["Si", 0.6223, 0.625, 0.1332], ["Ge", 0.8778, 0.875, 0.1332], ["Si", 0.0056, 0.0014, 0.0873], ["Ge", 0.2453, 0.2483, 0.0853], ["Si", 0.0002, 0.5009, 0.0889], ["Ge", 0.2449, 0.7527, 0.09], ["Si", 0.4989, 0.0077, 0.0887], ["Ge", 0.7481, 0.2506, 0.0903], ["Si", 0.5054, 0.4983, 0.0891], ["Ge", 0.7508, 0.7461, 0.0878], ["Si", 0.1112, 0.3748, 0.0423], ["Ge", 0.3856, 0.1336, 0.0381], ["Si", 0.128, 0.8771, 0.0418], ["Ge", 0.3765, 0.6248, 0.0486], ["Si", 0.6365, 0.3832, 0.0452], ["Ge", 0.8793, 0.1308, 0.0451], ["Si", 0.6214, 0.8789, 0.0483], ["Ge", 0.879, 0.6191, 0.0416], ["Si", 0.9775, 0.2631, 0.9957], ["Ge", 0.2814, 0.9763, 0.9945], ["Si", 0.029, 0.7275, 0.001], ["Ge", 0.2338, 0.5168, 0.0039], ["Si", 0.5451, 0.242, 0.9999], ["Ge", 0.7362, 0.0145, 0.0038], ["Si", 0.4843, 0.7677, 0.0085], ["Ge", 0.7518, 0.497, 0.9902], ["O", 0.5227, 0.3124, 0.9561], ["O", 0.1356, 0.8462, 0.7845], ["Al", 0.4716, 0.4803, 0.6573], ["Hf", 0.4165, 0.2615, 0.599], ["Al", 0.2231, 0.1499, 0.6958], ["O", 0.5212, 0.0126, 0.4984], ["O", 0.0136, 0.2102, 0.5482], ["Al", 0.7172, 0.1097, 0.6898], ["O", 0.5487, 0.6906, 0.7304], ["Al", 0.9678, 0.5974, 0.6859], ["O", 0.7953, 0.978, 0.9541], ["O", 0.4989, 0.8278, 0.573], ["O", 0.9471, 0.0102, 0.5905], ["Hf", 0.3398, 0.8746, 0.5497], ["O", 0.1207, 0.4022, 0.6172], ["O", 0.0071, 0.9817, 0.901], ["O", 0.505, 0.8681, 0.663], ["O", 0.8271, 0.7812, 0.8901], ["Al", 0.2418, 0.9143, 0.7509], ["O", 0.713, 0.7771, 0.6826], ["Al", 0.3416, 0.485, 0.9067], ["O", 0.6316, 0.1288, 0.9884], ["Al", 0.5918, 0.003, 0.882], ["O", 0.2519, 0.1941, 0.5787], ["Al", 0.1096, 0.0978, 0.9218], ["O", 0.13, 0.6309, 0.9856], ["O", 0.5689, 0.886, 0.9162], ["O", 0.5922, 0.7451, 0.8442], ["O", 0.9082, 0.285, 0.6397], ["O", 0.6072, 0.4703, 0.6892], ["Hf", 0.1366, 0.0301, 0.6036], ["Hf", 0.3424, 0.6234, 0.7508], ["O", 0.3686, 0.1596, 0.8111], ["O", 0.5934, 0.4384, 0.8024], ["O", 0.039, 0.7246, 0.8531], ["O", 0.1858, 0.0062, 0.5395], ["O", 0.9276, 0.0162, 0.495], ["O", 0.5628, 0.3679, 0.6202], ["Al", 0.0689, 0.1547, 0.7747], ["O", 0.8737, 0.3721, 0.4581], ["Al", 0.0257, 0.6243, 0.5081], ["O", 0.8219, 0.5406, 0.6657], ["O", 0.9274, 0.4937, 0.89], ["O", 0.0794, 0.879, 0.6311], ["Hf", 0.6655, 0.3137, 0.7679], ["O", 0.2126, 0.4591, 0.8755], ["O", 0.2696, 0.268, 0.4951], ["Al", 0.6577, 0.0717, 0.601], ["O", 0.8194, 0.7398, 0.6045], ["O", 0.1688, 0.6272, 0.7554], ["Hf", 0.8854, 0.8839, 0.6412], ["O", 0.8646, 0.0443, 0.6801], ["O", 0.3519, 0.8723, 0.4752], ["O", 0.1209, 0.62, 0.6613], ["Hf", 0.6164, 0.7704, 0.6197], ["Al", 0.9024, 0.6427, 0.8713], ["O", 0.9848, 0.0843, 0.8159], ["O", 0.186, 0.1936, 0.8837], ["O", 0.1025, 0.1326, 0.6588], ["O", 0.7409, 0.258, 0.709], ["O", 0.857, 0.6663, 0.5019], ["Hf", 0.5718, 0.7096, 0.9141], ["O", 0.2272, 0.9625, 0.8508], ["O", 0.0302, 0.4465, 0.7021], ["O", 0.4702, 0.4127, 0.4665], ["O", 0.4118, 0.6885, 0.8054], ["O", 0.6274, 0.8743, 0.7766], ["Al", 0.1254, 0.7762, 0.6714], ["O", 0.1172, 0.1305, 0.4673], ["O", 0.0646, 0.5045, 0.4758], ["Al", 0.5901, 0.8493, 0.7151], ["O", 0.5086, 0.1389, 0.8921], ["O", 0.35, 0.1, 0.6711], ["Hf", 0.3303, 0.0922, 0.8691], ["Hf", 0.5185, 0.0673, 0.7771], ["O", 0.7099, 0.9338, 0.6177], ["Al", 0.4906, 0.8263, 0.8076], ["Al", 0.894, 0.8869, 0.927], ["Hf", 0.0195, 0.6872, 0.7875], ["O", 0.1445, 0.2812, 0.7986], ["O", 0.4985, 0.0842, 0.604], ["O", 0.0517, 0.1766, 0.9646], ["Al", 0.8956, 0.0849, 0.5446], ["O", 0.9641, 0.7667, 0.6827], ["O", 0.3544, 0.5367, 0.6942], ["Hf", 0.7088, 0.6026, 0.7153], ["O", 0.02, 0.491, 0.8067], ["Al", 0.6083, 0.1389, 0.5142], ["Hf", 0.3252, 0.3022, 0.7722], ["Hf", 0.939, 0.4117, 0.7572], ["Hf", 0.8072, 0.6036, 0.5651], ["O", 0.843, 0.292, 0.7976], ["Al", 0.1733, 0.1666, 0.5281], ["O", 0.6884, 0.2002, 0.4742], ["O", 0.3993, 0.9177, 0.7646], ["O", 0.2405, 0.2991, 0.7148], ["O", 0.4906, 0.6182, 0.6272], ["O", 0.4915, 0.9702, 0.8372], ["Hf", 0.5237, 0.5531, 0.8419], ["O", 0.8811, 0.3469, 0.9675], ["O", 0.3907, 0.4329, 0.5564], ["O", 0.9455, 0.2615, 0.8809], ["O", 0.6502, 0.5715, 0.4544], ["O", 0.4184, 0.6249, 0.8962], ["O", 0.8311, 0.6562, 0.8204], ["Hf", 0.9801, 0.3672, 0.5864], ["O", 0.6517, 0.5657, 0.8867], ["O", 0.5673, 0.6853, 0.9773], ["Al", 0.9581, 0.1795, 0.6791], ["O", 0.969, 0.7881, 0.9602], ["O", 0.9887, 0.2243, 0.7325], ["Hf", 0.4426, 0.6087, 0.5637], ["O", 0.6943, 0.1764, 0.6388], ["O", 0.6623, 0.154, 0.803], ["O", 0.6337, 0.635, 0.5656], ["O", 0.3856, 0.854, 0.9848], ["O", 0.1853, 0.0705, 0.745], ["O", 0.1319, 0.7336, 0.4915], ["O", 0.6102, 0.0222, 0.7168], ["O", 0.9147, 0.8597, 0.7984], ["O", 0.7184, 0.286, 0.8892], ["Hf", 0.8255, 0.165, 0.8426], ["O", 0.8021, 0.4314, 0.5885], ["Hf", 0.7268, 0.3653, 0.6485], ["Al", 0.8494, 0.3652, 0.9101], ["O", 0.4938, 0.2395, 0.7504], ["O", 0.2983, 0.9385, 0.6084], ["Hf", 0.1967, 0.4519, 0.6721], ["O", 0.7426, 0.0, 0.8592], ["O", 0.3491, 0.3766, 0.6416], ["O", 0.4984, 0.2357, 0.536], ["O", 0.2457, 0.0262, 0.941], ["O", 0.2948, 0.7123, 0.56], ["Al", 0.4182, 0.987, 0.6422], ["Al", 0.4075, 0.3439, 0.5106], ["O", 0.2382, 0.8292, 0.7042], ["O", 0.9134, 0.616, 0.74], ["O", 0.4626, 0.6338, 0.5002], ["O", 0.9876, 0.5462, 0.5563], ["Al", 0.5585, 0.2908, 0.9024], ["O", 0.3572, 0.4678, 0.7832], ["O", 0.3035, 0.4589, 0.959], ["Hf", 0.0589, 0.9113, 0.8398], ["Hf", 0.0814, 0.3731, 0.8539], ["Hf", 0.7584, 0.8228, 0.8261], ["O", 0.7682, 0.459, 0.7495], ["O", 0.4579, 0.3985, 0.8785], ["O", 0.7302, 0.1041, 0.5511]]}, "definitions": "The barrier for holes is the channel's valence edge less the insulator's, and that for electrons is the insulator's conduction edge less the channel's. By our own rule, the glass's valence edge passes over one filled level for every 20 anions, which in oxides usually puts it 0.2 to 0.7 eV under the highest, and with nitrogen can put it further. Its conduction edge passes over up to as many empty levels that are spread over fewer than ten atoms.", "run_times": ["r²SCAN and HSE06 on the channel's crystal in our DFT code (8 atoms): 40 s on 16 vCPUs (AMD EPYC).", "melt, quench and vibrations of the glass with PET-MAD, 6 runs (110 atoms): 1,183 to 3,055 s each on 4 vCPUs (AMD EPYC, Intel Xeon).", "r²SCAN relaxation of the glass in our DFT code, 6 runs (110 atoms): 103 to 421 s each on 16 vCPUs (AMD EPYC, Intel Xeon).", "levels of the glass in our DFT code, once with HSE06 and twice with dielectric-dependent PBE0, 6 runs (110 atoms): 289 to 497 s each on 16 vCPUs (AMD EPYC).", "melt and quench of the insulator on the channel with PET-MAD, 10 runs (236 atoms): 584 to 1,478 s each on 16 vCPUs (AMD EPYC, Intel Xeon).", "r²SCAN relaxation of the stack in our DFT code, 10 runs (236 atoms): 184 to 511 s each on 16 vCPUs (AMD EPYC, Intel Xeon)."]}